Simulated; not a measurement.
{"material": "amorphous SiO₂/largely crystalline HfO₂ with an oxide layer of 75% Ta and 25% Ca", "family": "dipole layers between amorphous silica and largely crystalline hafnia", "design": {"dopant": "Ca", "codopant": "Ta", "share": 75}, "added_cations_1e14_per_cm2": {"Ca": 1.81, "Ta": 5.44}, "method": "Learned potentials made this structure. NEP89 quenched the two films, and PET-MAD relaxed them, and then, with every mass set to 25 u, melted the middle of the stack at 5000 K, held it at 3200 K for 4.5 ps, cooled it to 1400 K in 9 ps and then to 100 K, and relaxed it. r²SCAN at 500 eV (PAW, Γ point, dipole correction) then relaxed it for up to 12 steps, towards 0.12 eV/Å. Atoms tagged 0 stayed where the potentials put them, and those tagged 2 moved as one body. The undoped stacks' and crystalline oxides' values were calculated beforehand in the DFT code, with the same PAW files. A threshold shift is the vacuum step of a blank, which is the same stack with a layer of HfO₂, less this stack's.", "check_against_measurements": "This method missed its check: for six elements, differences between mean shifts were 0.32 V off, where 0.25 was allowed and predicting no change gives 0.44. That supports a large change's direction, and not its size. The other quantities are unchecked. No measured shift was compared for Ca.", "limits": "There is no silicon channel, gate metal or fixed charge, and the layer was put at the interface by hand. The potentials have no explicit long-range electrostatics. PET-MAD's energies favour large dipoles more than r²SCAN's do, so it probably exaggerates differences between layers. The slab's free faces can set its gap. The melt's height is fixed by an assumed volume for each oxide, which the added thickness mostly repeats.", "note": "This is one small glass. Its step scatters from glass to glass by 0.6 to 1.2 V, depending on the layer, so only the mean of many is a prediction. A state's shares are as the DFT code divides it among the atoms, and another division would give other shares.", "zero_of_the_shifts": "The blank only adds HfO₂ to HfO₂, which should shift nothing, yet its vacuum step lies 0.26 ± 0.05 V from that of the stack with no layer, for an unknown cause. So the zero of these shifts is unsure by about that much, and those from the blank were mostly more negative than the measured ones.", "threshold_shift_of_all_cells_V": {"mean": -0.268, "standard_error": 0.07, "cells": 128, "mean_from_the_stack_with_no_layer": -0.003}, "r2SCAN": {"vacuum_step_hafnia_less_silica_eV": -2.16, "slab_gap_eV": 3.357, "highest_filled_state_shares": {"O": 0.95, "Si": 0.03, "Hf": 0.0, "Ta": 0.0, "Ca": 0.02}, "lowest_empty_state_shares": {"O": 0.37, "Si": 0.0, "Hf": 0.18, "Ta": 0.45, "Ca": 0.0}, "threshold_shift_V": 0.809, "largest_force_left_eV_per_angstrom": 0.054, "dopants": {"Ca": {"effective_coordination_number": 4.5, "oxygen_bond_angstrom": 2.34, "share_of_its_oxygens_on_Si": 0.25, "share_of_its_oxygens_on_Hf": 0.38}, "Ta": {"effective_coordination_number": 4.76, "oxygen_bond_angstrom": 1.918, "share_of_its_oxygens_on_Si": 0.12, "share_of_its_oxygens_on_Hf": 0.6}}, "Si_O_Si_bridges": 46, "oxygens_on_one_Si": 4, "O_O_bonds": 0}, "structure_from_the_learned_potentials": {"cell_angstrom": [10.5, 10.5, 29.0], "elements": "O O O O Si O O Si O Si O Si O O O O O Si Si O O Si Si Si O Si O O O Si O O O Si Si O O O Si O Si O O Si O Si O O Si O O O O O Si O O O O O O Si O Si Si O O O Si O O Si O O Hf O O O O O Hf O Hf Hf O O O Hf Hf O Hf Hf O O Hf Hf O O O O O O O O O Hf O O Hf Hf O O O O O O O Hf O O O Hf Hf Hf O Hf Hf O O O Hf O O O Hf O O O Hf O Hf O Hf O O O O O Ta Ta O O O O Ta Ta O Ca Ca Ta O O O O O Ta O O O", "tags": "1110101011001110101010100111111101010000011100000000000110011100111100011122121222121121222221111111221212212122121121211121112222122112211121221111111111111111111111111", "positions_angstrom": [[1.658, 7.379, 11.683], [8.041, 8.267, 9.565], [9.787, 2.482, 11.825], [5.884, 2.443, 5.328], [0.66, 3.024, 11.117], [0.564, 1.267, 5.243], [7.098, 1.638, 11.875], [8.22, 1.629, 8.129], [8.42, 5.791, 9.137], [4.442, 5.218, 10.129], [4.979, 0.571, 7.094], [3.121, 4.092, 7.511], [8.281, 8.803, 12.048], [0.67, 9.115, 9.983], [0.211, 9.265, 12.787], [8.508, 2.124, 5.089], [9.722, 6.808, 11.23], [9.2, 8.319, 5.706], [1.48, 8.193, 8.854], [8.0, 7.351, 5.1], [5.701, 0.74, 9.791], [5.835, 0.018, 8.347], [8.302, 7.587, 11.029], [1.862, 1.843, 8.606], [3.276, 1.653, 5.46], [4.356, 7.896, 8.844], [8.436, 1.927, 9.664], [3.362, 4.808, 8.947], [0.799, 4.67, 11.091], [0.707, 6.293, 10.839], [7.938, 4.041, 11.127], [1.064, 6.656, 9.278], [7.012, 6.582, 7.377], [7.326, 5.218, 10.238], [3.934, 6.487, 5.998], [2.991, 8.667, 9.206], [9.583, 1.3, 7.325], [5.411, 6.386, 5.304], [4.66, 1.943, 6.278], [0.157, 7.94, 5.056], [6.974, 6.236, 5.775], [0.98, 6.63, 15.983], [3.017, 1.397, 9.647], [8.299, 2.489, 11.16], [1.915, 0.639, 7.514], [9.534, 1.0, 5.722], [1.792, 3.168, 7.643], [2.84, 7.321, 5.139], [8.152, 7.243, 8.337], [7.395, 0.229, 7.94], [2.162, 9.77, 5.253], [4.149, 7.168, 7.44], [7.429, 4.682, 5.457], [3.195, 5.057, 6.223], [1.643, 8.293, 5.636], [4.372, 1.534, 11.815], [4.618, 6.851, 10.016], [9.048, 9.944, 5.455], [7.467, 2.858, 7.37], [7.143, 6.481, 11.266], [5.933, 4.704, 9.625], [5.785, 0.767, 11.404], [4.41, 3.12, 7.367], [1.981, 0.748, 5.869], [2.883, 1.168, 11.252], [0.673, 2.286, 9.655], [5.533, 8.964, 8.593], [1.939, 2.344, 11.907], [7.337, 3.072, 5.762], [9.196, 7.953, 7.309], [1.437, 8.235, 7.233], [1.239, 8.998, 11.557], [4.29, 8.01, 14.099], [3.737, 1.832, 16.598], [2.232, 0.58, 23.516], [0.48, 6.978, 23.94], [2.068, 1.039, 18.741], [2.236, 9.826, 21.931], [7.581, 5.964, 19.797], [5.733, 9.834, 21.928], [9.231, 0.581, 23.514], [5.733, 7.307, 22.129], [9.021, 9.904, 19.743], [5.732, 0.584, 23.512], [7.498, 8.631, 20.284], [1.421, 6.337, 19.337], [5.732, 2.057, 22.122], [5.757, 9.993, 19.831], [7.484, 8.42, 22.412], [7.483, 4.538, 23.885], [5.732, 5.833, 23.517], [0.484, 3.166, 22.414], [3.984, 4.537, 23.888], [0.425, 9.181, 20.135], [3.847, 2.034, 18.716], [9.202, 4.739, 19.558], [9.477, 7.118, 14.428], [3.996, 3.393, 20.297], [0.537, 9.078, 17.124], [7.441, 0.708, 20.007], [0.482, 4.536, 23.885], [9.233, 7.302, 22.119], [5.42, 9.729, 16.022], [7.486, 6.98, 23.939], [5.641, 0.858, 18.21], [7.483, 3.17, 22.411], [2.232, 7.299, 22.125], [0.23, 4.163, 16.538], [3.981, 8.418, 22.415], [2.239, 4.633, 19.826], [7.483, 9.788, 23.887], [0.481, 9.786, 23.882], [7.514, 3.412, 20.253], [2.233, 2.049, 22.124], [8.305, 4.359, 15.092], [3.114, 6.538, 17.29], [3.98, 6.979, 23.944], [6.75, 4.409, 16.23], [9.234, 2.052, 22.124], [7.183, 8.67, 14.294], [4.023, 5.922, 20.02], [7.409, 2.152, 18.514], [3.982, 3.17, 22.413], [1.78, 3.073, 16.296], [5.651, 6.07, 18.145], [2.328, 9.944, 19.813], [2.232, 5.83, 23.517], [5.732, 4.585, 21.93], [3.982, 1.729, 23.94], [3.984, 9.788, 23.889], [5.792, 4.766, 19.786], [7.481, 1.731, 23.937], [9.23, 9.83, 21.929], [2.547, 3.946, 14.786], [9.538, 5.647, 15.951], [9.233, 4.579, 21.927], [0.482, 1.727, 23.943], [8.434, 3.853, 17.977], [7.502, 7.343, 18.262], [5.262, 4.592, 15.063], [9.232, 5.832, 23.511], [7.627, 6.303, 16.575], [0.483, 8.416, 22.411], [2.235, 4.578, 21.932], [9.253, 0.994, 18.208], [2.397, 10.173, 11.676], [4.079, 0.6, 20.174], [4.048, 8.578, 20.306], [5.484, 9.342, 14.03], [5.375, 1.074, 16.073], [8.584, 9.03, 17.983], [5.707, 8.506, 18.388], [2.655, 8.621, 18.308], [9.731, 6.409, 18.079], [1.197, 7.302, 17.664], [10.072, 0.083, 16.7], [0.77, 1.29, 16.061], [4.193, 3.394, 13.299], [3.424, 6.07, 15.026], [4.175, 7.298, 18.689], [9.182, 10.162, 15.124], [0.423, 3.752, 20.187], [5.684, 9.846, 12.148], [5.188, 0.963, 14.227], [5.703, 3.421, 18.295], [9.087, 8.755, 13.776], [6.931, 2.174, 16.383], [4.064, 4.71, 11.57], [2.61, 3.657, 18.116]]}, "structure_after_r2SCAN": {"cell_angstrom": [10.5, 10.5, 29.0], "elements": "O O O O Si O O Si O Si O Si O O O O O Si Si O O Si Si Si O Si O O O Si O O O Si Si O O O Si O Si O O Si O Si O O Si O O O O O Si O O O O O O Si O Si Si O O O Si O O Si O O Hf O O O O O Hf O Hf Hf O O O Hf Hf O Hf Hf O O Hf Hf O O O O O O O O O Hf O O Hf Hf O O O O O O O Hf O O O Hf Hf Hf O Hf Hf O O O Hf O O O Hf O O O Hf O Hf O Hf O O O O O Ta Ta O O O O Ta Ta O Ca Ca Ta O O O O O Ta O O O", "tags": "1110101011001110101010100111111101010000011100000000000110011100111100011122121222121121222221111111221212212122121121211121112222122112211121221111111111111111111111111", "positions_angstrom": [[1.693, 7.484, 11.678], [8.068, 8.27, 9.576], [9.836, 2.536, 11.826], [5.884, 2.443, 5.328], [0.708, 3.081, 11.116], [0.564, 1.267, 5.243], [7.162, 1.709, 11.848], [8.22, 1.629, 8.129], [8.446, 5.806, 9.14], [4.473, 5.246, 10.103], [4.979, 0.571, 7.094], [3.121, 4.092, 7.511], [8.337, 8.855, 12.079], [0.717, 9.198, 9.933], [0.306, 9.508, 12.668], [8.508, 2.124, 5.089], [9.763, 6.857, 11.255], [9.2, 8.319, 5.706], [1.511, 8.23, 8.84], [8.0, 7.351, 5.1], [5.711, 0.721, 9.811], [5.835, 0.018, 8.347], [8.344, 7.632, 11.059], [1.862, 1.843, 8.606], [3.276, 1.653, 5.46], [4.376, 7.909, 8.828], [8.473, 1.978, 9.648], [3.386, 4.815, 8.942], [0.844, 4.729, 11.107], [0.748, 6.358, 10.858], [7.99, 4.096, 11.145], [1.094, 6.706, 9.296], [7.012, 6.582, 7.377], [7.36, 5.262, 10.254], [3.934, 6.487, 5.998], [3.023, 8.695, 9.194], [9.583, 1.3, 7.325], [5.411, 6.386, 5.304], [4.66, 1.943, 6.278], [0.157, 7.94, 5.056], [6.974, 6.236, 5.775], [1.416, 7.077, 15.981], [3.061, 1.479, 9.627], [8.363, 2.55, 11.138], [1.915, 0.639, 7.514], [9.534, 1.0, 5.722], [1.792, 3.168, 7.643], [2.84, 7.321, 5.139], [8.152, 7.243, 8.337], [7.395, 0.229, 7.94], [2.162, 9.77, 5.253], [4.149, 7.168, 7.44], [7.429, 4.682, 5.457], [3.195, 5.057, 6.223], [1.643, 8.293, 5.636], [4.43, 1.65, 11.817], [4.649, 6.875, 10.004], [9.048, 9.944, 5.455], [7.467, 2.858, 7.37], [7.185, 6.52, 11.291], [5.973, 4.73, 9.641], [5.831, 0.865, 11.411], [4.41, 3.12, 7.367], [1.981, 0.748, 5.869], [2.954, 1.265, 11.234], [0.697, 2.309, 9.67], [5.562, 8.961, 8.576], [1.982, 2.402, 11.901], [7.337, 3.072, 5.762], [9.196, 7.953, 7.309], [1.437, 8.235, 7.233], [1.331, 9.109, 11.481], [4.478, 8.473, 14.418], [4.226, 2.439, 16.567], [2.716, 1.374, 23.456], [0.964, 7.772, 23.88], [2.556, 1.772, 18.61], [2.719, 10.62, 21.872], [8.042, 6.69, 19.749], [6.217, 10.628, 21.868], [9.715, 1.375, 23.454], [6.216, 8.1, 22.069], [9.485, 10.652, 19.68], [6.216, 1.377, 23.452], [7.99, 9.388, 20.225], [1.819, 7.01, 19.294], [6.216, 2.85, 22.062], [6.239, 10.723, 19.776], [7.967, 9.214, 22.352], [7.967, 5.332, 23.825], [6.216, 6.627, 23.457], [0.968, 3.96, 22.354], [4.467, 5.331, 23.829], [0.894, 9.96, 20.078], [4.374, 2.768, 18.661], [9.681, 5.469, 19.517], [9.834, 7.514, 14.473], [4.502, 4.144, 20.236], [0.942, 9.614, 16.946], [7.925, 1.457, 19.98], [0.966, 5.33, 23.825], [9.717, 8.095, 22.059], [5.864, 10.336, 16.104], [7.969, 7.774, 23.879], [6.153, 1.564, 18.176], [7.967, 3.964, 22.351], [2.716, 8.093, 22.066], [0.667, 4.635, 16.654], [4.465, 9.212, 22.356], [2.709, 5.338, 19.753], [7.967, 10.582, 23.827], [0.965, 10.579, 23.823], [7.987, 4.152, 20.19], [2.716, 2.843, 22.064], [8.695, 4.904, 15.066], [3.565, 7.215, 17.275], [4.464, 7.773, 23.884], [7.098, 5.007, 16.146], [9.717, 2.846, 22.064], [7.383, 8.929, 14.398], [4.466, 6.667, 19.978], [7.922, 2.852, 18.448], [4.466, 3.963, 22.354], [2.128, 3.439, 16.383], [6.092, 6.788, 18.118], [2.79, 10.693, 19.724], [2.716, 6.623, 23.457], [6.216, 5.378, 21.87], [4.466, 2.523, 23.88], [4.468, 10.581, 23.829], [6.262, 5.495, 19.72], [7.965, 2.524, 23.878], [9.714, 10.623, 21.869], [2.836, 4.254, 14.824], [9.947, 6.078, 16.021], [9.717, 5.373, 21.868], [0.966, 2.521, 23.883], [8.911, 4.581, 17.924], [7.96, 8.001, 18.182], [5.582, 5.022, 15.009], [9.716, 6.626, 23.451], [8.041, 6.866, 16.568], [0.967, 9.209, 22.351], [2.718, 5.372, 21.873], [9.662, 1.64, 18.089], [2.525, 10.24, 11.607], [4.549, 1.345, 20.107], [4.511, 9.345, 20.24], [5.733, 9.72, 14.194], [5.852, 1.686, 16.026], [9.046, 9.728, 17.897], [6.188, 9.203, 18.378], [3.06, 9.302, 18.274], [10.148, 7.081, 18.058], [1.642, 7.92, 17.585], [10.314, 0.528, 16.566], [1.039, 1.737, 15.96], [4.42, 3.612, 13.318], [3.657, 6.418, 15.054], [4.625, 8.033, 18.652], [9.407, 10.56, 15.006], [0.901, 4.459, 20.154], [5.771, 10.01, 12.277], [5.563, 1.439, 14.21], [6.187, 4.14, 18.211], [9.26, 9.048, 13.742], [7.396, 2.805, 16.327], [4.098, 4.783, 11.559], [3.089, 4.33, 18.067]]}, "run_times": ["melt and quench of 2 cells with the learned potential PET-MAD, 64 runs (169 atoms): 2,121 to 4,996 s each on 4 vCPUs (AMD EPYC, Intel Xeon).", "r²SCAN relaxation, 128 runs (169 atoms): 104 to 1,045 s each on 16 vCPUs (AMD EPYC, Intel Xeon).", "HSE06 single point, 4 runs (169 atoms): 406 to 755 s each on 16 vCPUs (AMD EPYC)."]}